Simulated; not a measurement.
{"formula": "AgGaSe2", "space_group": "I-42d", "property": "point defect", "of": {"defect": "Ga on Se's site"}, "method": {"name": "HSE06 supercell at one k-point, with the atoms held where r²SCAN+rVV10 left them after a search in PBEsol, and corrected for its size", "program": "VASP 6.6.1, with our DFT code for the band gap and the permittivities, and pydefect 0.10.1 for the correction"}, "notes": ["VASP then ran HSE06 on six of the defect's structures and on the perfect cell, with the atoms held. Those are the states that were stable in r²SCAN or might become so, and the hybrid hasn't tested any other charge. The valence-band top is the perfect cell's highest level, moved by r²SCAN's step from its k-point to the true top, and the gap of 1.4 eV is HSE06's by our DFT code.", "The remaining notes are on the crystal's structure and ground state.", "r²SCAN+rVV10 puts Cu's and Ag's filled d levels too high, so such a compound's gap is typically 0.6 to 1.1 eV too narrow, and can close."], "caution": "Some of these results are doubtful; see the notes after them.", "structure": {"cell": {"a": 5.989, "c": 10.916}, "sites": [["Ag", "4a", 0, 0, 0], ["Ga", "4b", 0, 0, 0.5], ["Se", "8d", 0.2813, 0.25, 0.125]], "relaxed_in": "r²SCAN+rVV10", "starting_structure": "a calculated one from the Open Quantum Materials Database"}, "values": {"host_band_gap_eV": 1.44, "stable_charges": [3, 1, 0, -1], "further_charges_may_be_stable": true, "transition_levels": [{"charges": "+3/+1", "above_valence_band_eV": 0.17, "below_conduction_band_eV": 1.27}, {"charges": "+1/0", "above_valence_band_eV": 0.84, "below_conduction_band_eV": 0.6}, {"charges": "0/-1", "above_valence_band_eV": 1.18, "below_conduction_band_eV": 0.26}]}, "ground_state": {"method": "r²SCAN+rVV10", "program": "our DFT code", "energy_above_hull_meV_per_atom": 0, "magnetic_order": "none"}, "notes_on_the_results": {"notes": ["Charges from +3 to −3 were calculated, in a supercell of 48 atoms whose images lie 10.9 Å apart. There, at one mean-value k-point, away from Γ, VASP relaxed 23 defect structures with PBEsol, and then, with r²SCAN+rVV10, the best at each charge that the defect held. A relaxation stops, often at its first step in the second functional, once it is predicted to gain under 4 meV more in the first or 8 meV in the second, and that gain is counted. One that runs out of steps may have up to 50 meV left. The size correction (after Kumagai and Oba) uses a static permittivity of 10.4. Of two sites it is on the one that is lowest at a charge of −3, by 0.10 eV in PBEsol. Its other charges were started only there, and on another site its levels may differ.", "As the Fermi level rises through the gap, the defect's charge goes from +3 to +1, then 0, then −1. (+3/+1) lies 0.17 eV above the valence-band top and 1.27 eV below the conduction-band bottom. It takes more than one electron at once (negative U), and there the charge +2 lies 0.49 eV higher. (+1/0) lies 0.84 eV above the valence-band top and 0.60 eV below the conduction-band bottom. (0/−1) lies 1.18 eV above the valence-band top and 0.26 eV below the conduction-band bottom.", "Counting from the valence-band top, the study from r²SCAN+rVV10's energies, in the same gap, has (+3/+1) at 0.01 eV; (+1/0) at 0.75 eV; (0/−1) at 1.06 eV.", "At a charge of −1, it has 2 Ga at 2.38 Å and 2 Ag at 2.50 Å, where Se had 2 Ga at 2.41 Å and 2 Ag at 2.63 Å, and 2 Ag atoms have moved 0.6 to 0.7 Å off their sites. At a charge of 0, with one unpaired electron, it has 2 Ga at 2.45 Å and 2 Ag at 2.59 to 2.67 Å, where Se had 2 Ga at 2.41 Å and 2 Ag at 2.63 Å. At a charge of +1, it has 2 Ga at 2.48 to 2.51 Å and 2 Ag at 2.72 to 2.75 Å, where Se had 2 Ga at 2.41 Å and 2 Ag at 2.63 Å. At a charge of +3, it has 2 Ag at 2.59 to 2.71 Å and 2 Se at 2.96 to 3.01 Å, where Se had 2 Ga at 2.41 Å and 2 Ag at 2.63 Å (of which 2 Ga are now 3.65 to 4.60 Å away), and lies 1.4 Å off the site, and 2 Ga atoms have moved 0.8 to 1.1 Å away from the defect's site.", "That near the valence-band top, and at so high a charge, (+3/+1) may not lie in the gap at all, given the error of the correction for the cell's size.", "No charge more positive than +3 was calculated, though it may reach one, so a level may be missing. Only the nearest neighbours are listed, so longer bonds may be left out.", "The remaining notes are on the crystal's structure and ground state.", "The crystal's relaxation began in space group Cc with 8 atoms in the primitive cell, and ended within 0.03 Å of the higher symmetry of space group I-42d.", "An estimate puts this formula's other structure higher. It rests on a stored DFT result in our DFT code's r²SCAN+rVV10."], "on_the_method": {"known_error": "This sort of defect wasn't checked systematically, but donors' levels deeper than 0.1 eV were 0.3 eV from measured ones on average, and anion vacancies' 0.5 eV."}}, "run_times": {"this_property": ["Our DFT code, r²SCAN single point, 2 runs (8 atoms): 10 s (60 k-points) and 26 s (200 k-points) on 4 vCPUs (AMD EPYC).", "Our DFT code, r²SCAN single point with band energies (8 atoms, 120 k-points, bands at 172 k-points): 15 s on 16 vCPUs (AMD EPYC).", "Our DFT code, r²SCAN single point with band energies, 2 runs (8 atoms): 17 s (5×5×5 k-mesh, bands at 4 k-points) and 19 s (120 k-points, bands at 5 k-points) on 4 vCPUs (AMD EPYC).", "Our DFT code, HSE06 single point with band energies (8 atoms, 75 k-points, bands at 3 k-points): 1.8 min on 16 vCPUs (AMD EPYC).", "Our DFT code, r²SCAN DFPT Γ-point phonons, permittivity and Born charges with their ground state (8 atoms, 120 k-points, further k-points of its own for the field's response): 1.8 min on 16 vCPUs (AMD EPYC).", "pydefect, finite-size charge corrections, 35 runs: 2 to 3 s each on 4 vCPUs, summing to 83 s.", "Its runs, timed or not, include those on the perfect crystal, and the semilocal search for the defect's structures."]}}